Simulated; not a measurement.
{"formula": "PbS", "space_group": "Fm-3m", "property": "the electronic and static permittivities, Born charges and optical vibrations at Γ", "method": {"name": "the dielectric response, starting from the crystal as relaxed in r²SCANh", "program": "our DFT code", "run_in": "r²SCANh", "by_quantity": ["birefringence: r²SCANh, of the electrons alone, at long wavelengths; in size", "refractive index: r²SCANh, of the electrons alone, at long wavelengths"], "in_general": "Perturbation theory gives the electronic permittivity and, except in most magnets, the Born charges. Where it can't take the ground state's functional, another stands in. Harmonic vibrations give the ions' part. Against measurements, r²SCAN's electronic permittivity was typically 5% off (HSE06's 2%), at worst 31% high or 66% low, and the top frequency 3%. Across 120 crystals, r²SCAN's static permittivity was typically 4% off below 20, and 21% above. Our DFT code gives the electrons' response and force constants. A repeat uses VASP. Our own scripts take slopes where runs give only forces or Berry phases, impose symmetry and sum rules, find the modes, and apply Gonze and Lee's formulas.", "caveats": ["Our DFT code calculated the response to a field and the vibrations at Γ by perturbation theory in r²SCANh, for the relaxed crystal. The field's k-mesh was a little too coarse. So the response is corrected by two thirds of the change that r²SCAN shows from that mesh to a converged one, since HSE06's electronic permittivity changed by about that share in our tests."]}, "caution": "Some of these results are doubtful; see the notes after them.", "values": {"electronic_permittivity": 12.97, "static_permittivity": null, "refractive_index": 3.601, "birefringence": 0, "lowest_optical_vibration_at_Γ_in_cm⁻¹": 32, "highest_vibration_at_Γ_without_the_longitudinal_shift_in_cm⁻¹": 32, "highest_vibration_at_Γ_with_the_longitudinal_shift_in_cm⁻¹": 229}, "structure": {"cell": {"a": 5.964}, "sites": [["Pb", "4a", 0, 0, 0], ["S", "4b", 0.5, 0.5, 0.5]], "relaxed_in": "r²SCANh", "starting_structure": "a measured one from the Crystallography Open Database"}, "notes_on_the_results": {"notes": ["Our DFT code calculated the response to a field and the vibrations at Γ by perturbation theory in r²SCANh, for the relaxed crystal. The field's k-mesh was a little too coarse. So the response is corrected by two thirds of the change that r²SCAN shows from that mesh to a converged one, since HSE06's electronic permittivity changed by about that share in our tests. Uncorrected, its mean is 12.80.", "Electronic permittivity ε∞, with the ions held: 12.97. Well below the gap and above the vibrations, the mean gives a refractive index of 3.601.", "Born charges in e, as means over directions: Pb +4.48, S −4.48.", "The static permittivity is too unsure to count as a result. It rests on a polar vibration so soft, at 32 cm⁻¹, that a small error in the forces would change it by more than a fifth. As calculated, the static permittivity would be 658.", "Optical vibrations at Γ, without the longitudinal shift, in cm⁻¹: 32* (×3). Those marked * are infrared-active. With the field that a long polar wave brings, the highest frequency in any direction is 229 cm⁻¹."], "on_the_method": {"caveats": ["The static permittivity is too unsure to count as a result. It rests on a polar vibration so soft, at 32 cm⁻¹, that a small error in the forces would change it by more than a fifth."]}}, "run_times": {"this_calculation": ["Our DFT code, r²SCANh DFPT Γ-point phonons with their ground state (2 atoms, 9×9×9 k-mesh): 30 s on 32 vCPUs (AMD EPYC).", "Our DFT code, r²SCANh single point (2 atoms, 5×5×5 k-mesh): 5 s on 16 vCPUs (Intel Xeon).", "Our DFT code, r²SCANh DFPT permittivity and Born charges with their ground state, 2 runs (2 atoms): 8 s (5×5×5 k-mesh) and 30 s (8×8×8 k-mesh) on 16 vCPUs (Intel Xeon).", "Our DFT code, r²SCAN DFPT permittivity and Born charges with their ground state, 2 runs (2 atoms): 8 s (8×8×8 k-mesh) and 34 s (9×9×9 k-mesh, 12×12×12 k-mesh for the field's response in a reduced basis, 16×16×16 k-mesh for the sum of the electric susceptibility) on 4 vCPUs (AMD EPYC).", "Together these used 30 vCPU-minutes."]}}